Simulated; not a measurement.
{"formula": "BaLuAgTe3", "space_group": "Cmcm", "property": "Bader charges", "method": {"name": "r²SCAN+rVV10, with Bader's analysis of the density", "program": "our DFT code", "known_error": "In our tests on over 100 crystals, our DFT code's and VASP's mean charges of an element differed by 0.01 e in the median, and by about 0.3 e at most, in perchlorates, where our DFT code's match a calculation with all the electrons."}, "notes": ["Sites are numbered by element in the order of the structure's list, and are given only where an element's atoms differ by 0.05 e or more.", "A Bader charge is not an oxidation state: in a salt it's usually smaller, and in an alloy it also counts how the atoms share the space.", "Our own script averages the atoms' charges, and gives any maximum of the density on a bond between two like atoms of a non-metal or metalloid to those atoms.", "The values leave out spin–orbit coupling.", "The remaining notes are on the crystal's structure and ground state.", "r²SCAN+rVV10 puts Cu's and Ag's filled d levels too high, so such a compound's gap is typically 0.6 to 1.1 eV too narrow, and can close.", "With spin–orbit coupling a gap in r²SCAN+rVV10 is usually too narrow, so it needn't be nearer the real one than the gap without."], "values": {"mean_charges_e": {"Ag": 0.0, "Ba": 1.41, "Lu": 1.83, "Te": -1.08}, "charges_of_unlike_sites_e": {"Te1": -1.02, "Te2": -1.11}, "mean_basin_volumes_Å3": {"Ag": 21.6, "Ba": 28.1, "Lu": 16.0, "Te": 40.7}}, "structure": {"cell": {"a": 4.464, "b": 14.886, "c": 11.302}, "sites": [["Ag", "4c", 0, 0.4667, 0.25], ["Ba", "4c", 0, 0.7562, 0.25], ["Lu", "4a", 0, 0, 0], ["Te", "4c", 0, 0.0785, 0.25], ["Te", "8f", 0, 0.3625, 0.0468]], "relaxed_in": "r²SCAN+rVV10", "starting_structure": "a calculated one from the Open Quantum Materials Database"}, "ground_state": {"method": "r²SCAN+rVV10", "program": "our DFT code", "energy_above_hull_meV_per_atom": 0, "magnetic_order": "none"}, "run_times": {"this_property": ["Our DFT code, r²SCAN+rVV10 single point with Bader charges (12 atoms, 120 k-points): 79 s on 4 vCPUs (Intel Xeon)."]}}